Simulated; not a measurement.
{"formula": "Ca2HgAsP", "space_group": "Cmc2_1", "property": "electric field gradients and quadrupole couplings", "method": {"name": "r²SCAN", "program": "dft", "known_error": "These runs use's own PAW data, which differ from the ground state's."}, "notes": ["The gradients are for atoms at rest. Vzz is the tensor's principal value of largest size. A coupling is the size of eQVzz/h, for the isotope's tabulated quadrupole moment Q (Stone, IAEA, INDC(NDS)-0833, 2021). A site's number counts its element's sites in the structure's order.", "Spin–orbit coupling is left out, which can move the gradients at and beside Hg. In our tests it moved some heavy elements' by next to nothing, and Bi's in Bi₂Se₃ by over half.", "We haven't compared a gradient at Hg with measurement, so the known error doesn't cover it."], "caution": "Some of these results are doubtful; see the notes after them.", "values": {"sites": {"Ca1": {"Vzz_1e21_V_per_m2": 0.52, "asymmetry": 0.83, "isotope": "43Ca", "quadrupole_coupling_size_MHz": 0.509, "highest_NQR_line_MHz": 0.101}, "Ca2": {"Vzz_1e21_V_per_m2": 1.29, "asymmetry": 0.37, "isotope": "43Ca", "quadrupole_coupling_size_MHz": 1.27, "highest_NQR_line_MHz": 0.269}, "Hg": {"Vzz_1e21_V_per_m2": 13.6, "asymmetry": 0.87, "Vzz_axis": "at 86° to its shortest bond (to P)", "isotope": "201Hg", "quadrupole_coupling_size_MHz": 127, "highest_NQR_line_MHz": 71.2}, "As": {"Vzz_1e21_V_per_m2": -15.0, "asymmetry": 0.97, "isotope": "75As", "quadrupole_coupling_size_MHz": 113, "highest_NQR_line_MHz": 64.8}, "P": {"Vzz_1e21_V_per_m2": -7.03, "asymmetry": 0.46}}}, "structure": {"cell": {"a": 4.241, "b": 16.06, "c": 7.214}, "sites": [["Ca", "4a", 0, 0.0352, 0], ["Ca", "4a", 0, 0.2049, 0.3642], ["Hg", "4a", 0, 0.4009, 0.1682], ["As", "4a", 0, 0.4317, 0.7887], ["P", "4a", 0, 0.1799, 0.7683]], "relaxed_in": "r²SCAN", "starting_structure": "a calculated one from the Open Quantum Materials Database"}, "ground_state": {"method": "r²SCAN", "program": "dft", "energy_above_hull_meV_per_atom": 17, "magnetic_order": "none"}, "notes_on_the_results": {"notes": ["Where the asymmetry is near 1, Vzz's sign and axis say little.", "The remaining notes are on the crystal's structure and ground state.", "Without spin–orbit coupling, a narrow gap in r²SCAN of a compound of Sb, Te, Hg or Tl can be too wide as well as too narrow."]}, "run_times": {"this_property": ["r²SCAN single point with electric field gradients (10 atoms, 162 k-points): 31 s on 4 vCPUs (Intel Xeon)."]}}